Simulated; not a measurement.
{"formula": "Ba2Ca2SbAsO", "space_group": "I4mm", "property": "infrared spectrum", "method": {"name": "r²SCAN+rVV10, from the harmonic vibrations at Γ and the Born charges, with the response to a field in r²SCAN", "program": "dft", "known_error": "In our tests of r²SCAN on 200 measured infrared and Raman lines of 41 crystals, half of the frequencies were within 1.6% and nine in ten within 7%, soft ones worst, but no intensity was compared with a measurement."}, "notes": ["By symmetry, the optical modes are B1, seen in Raman spectra alone; and 5A1 + 6E, seen in both Raman and infrared spectra.", "Only a few kinds of bond are examined in naming a mode's motion, so it may also stretch others.", "The lines are at their harmonic, transverse frequencies. Stability away from Γ wasn't calculated. Intensities are areas, averaged over directions and for a mole of the formula as it's written. A relative one has the largest as 100, and is null where symmetry forbids the line. Brackets give the direction of the field that is absorbed. Only the main shares of the kinetic energy are given.", "The values leave out spin–orbit coupling.", "The remaining notes are on the crystal's structure and ground state.", "Without spin–orbit coupling, a narrow gap in r²SCAN+rVV10 of a compound of Sb, Te, Hg or Tl can be too wide as well as too narrow.", "With spin–orbit coupling a gap in r²SCAN+rVV10 is usually too narrow, so it needn't be nearer the real one than the gap without."], "values": {"infrared_active_lines": 11, "strongest_line_cm-1": 288, "its_intensity_km_per_mol": 1500, "total_intensity_km_per_mol": 3508, "highest_polar_longitudinal_frequency_cm-1": 343, "lines": [{"frequency_cm-1": 64, "symmetry": "E (⊥ c)", "relative_intensity": 0, "raman_active": true, "kinetic_energy": "Ba 70%, Sb 22%"}, {"frequency_cm-1": 76, "symmetry": "A1 (∥ c)", "relative_intensity": 10, "raman_active": true, "kinetic_energy": "Ba 76%"}, {"frequency_cm-1": 94, "symmetry": "E (⊥ c)", "relative_intensity": 19, "raman_active": true, "kinetic_energy": "Ba 41%, As 38%, Ca 18%"}, {"frequency_cm-1": 106, "symmetry": "A1 (∥ c)", "relative_intensity": 9, "raman_active": true, "kinetic_energy": "Ba 57%, Sb 42%"}, {"frequency_cm-1": 116, "symmetry": "E (⊥ c)", "relative_intensity": 0, "raman_active": true, "kinetic_energy": "Ba 38%, Sb 38%, As 21%"}, {"frequency_cm-1": 134, "symmetry": "E (⊥ c)", "relative_intensity": 48, "raman_active": true, "kinetic_energy": "Ca 59%, As 19%, Sb 18%"}, {"frequency_cm-1": 134, "symmetry": "A1 (∥ c)", "relative_intensity": 4, "raman_active": true, "kinetic_energy": "As 71%, Sb 19%"}, {"frequency_cm-1": 152, "symmetry": "B1", "relative_intensity": null, "raman_active": true, "kinetic_energy": "Ca 100%"}, {"frequency_cm-1": 168, "symmetry": "A1 (∥ c)", "relative_intensity": 0, "raman_active": true, "kinetic_energy": "Ca 49%, O 29%"}, {"frequency_cm-1": 233, "symmetry": "E (⊥ c)", "relative_intensity": 0, "raman_active": true, "kinetic_energy": "Ca 99%"}, {"frequency_cm-1": 288, "symmetry": "E (⊥ c)", "relative_intensity": 100, "raman_active": true, "kinetic_energy": "O 93%", "motion": "stretches Ca–O"}, {"frequency_cm-1": 302, "symmetry": "A1 (∥ c)", "relative_intensity": 41, "raman_active": true, "kinetic_energy": "O 63%, Ca 35%"}]}, "structure": {"cell": {"a": 4.783, "c": 17.33}, "sites": [["Ba", "2a", 0, 0, 0], ["Ba", "2a", 0, 0, 0.3365], ["Ca", "4b", 0, 0.5, 0.1602], ["Sb", "2a", 0, 0, 0.7908], ["As", "2a", 0, 0, 0.5398], ["O", "2a", 0, 0, 0.1581]], "relaxed_in": "r²SCAN+rVV10", "starting_structure": "a calculated one from the Open Quantum Materials Database"}, "ground_state": {"method": "r²SCAN+rVV10", "program": "dft", "energy_above_hull_meV_per_atom": 8, "magnetic_order": "none"}, "notes_on_the_results": {"notes": ["The Born charges, as means over directions and each element's atoms, are 2.61 for Ba, 2.25 for Ca, −3.25 for Sb, −3.38 for As and −3.10 for O."]}, "run_times": {"this_property": ["r²SCAN+rVV10 finite-difference Γ-point phonons with their ground state (7 atoms, 243 k-points): 62 s on 16 vCPUs (AMD EPYC).", "r²SCAN DFPT permittivity and Born charges with their ground state (7 atoms, 243 k-points, further k-points of its own for the field's response): 41 s on 16 vCPUs (AMD EPYC).", "Together these used 27 vCPU-minutes."]}}